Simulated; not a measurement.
{"formula": "AuCrTe4", "space_group": "P2/m", "property": "surface energy and work function", "of": {"face": "(1 0 -1)", "termination": "half a plane of Au, with Te at 0.37 Å beneath it as cut"}, "method": {"name": "r²SCAN+rVV10 on a slab", "program": "dft", "known_error": "In our r²SCAN tests on four faces of Fe and Ni, work functions were 0.25 to 1.0 eV too low, and Fe's mean surface energy matched measurement; other magnets' are untested."}, "notes": ["The slab was started in the crystal's magnetic order, and no other was tried at the face.", "The surface stress is rough: in our test on one face of a metal, it went from 0.8 to 1.9 N/m with the mesh and the thickness.", "The moments are sizes, for each element's outermost atoms, however deep those lie. Each is within a sphere whose radius is about 0.4 of its atom's shortest bond, so a change in that bond at the face changes the value by that alone.", "The cut leaves half of one plane on each side, and a face that ends in a whole plane can have very different values.", "The cut breaks 8.1 Au–Te (2.69 to 3.25 Å) and 2.7 Te–Te (2.84 Å) bonds per nm², for the two new faces together.", "The slab is bare and stoichiometric. A learned potential (PET-OMat) chose its cut and starting positions, from which r²SCAN+rVV10 relaxed it. A reconstruction may have been missed, and no other thickness was tried.", "The values leave out spin–orbit coupling.", "The remaining notes are on the crystal's structure and ground state.", "r²SCAN+rVV10 can give a metal moments that are too large, or that the real one lacks, and can choose the wrong order."], "caution": "Some of these results are doubtful; see the notes after them.", "structure": {"cell": {"a": 5.534, "b": 4.027, "c": 7.456, "beta": 91.05}, "sites": [["Au", "1a", 0, 0, 0], ["Cr", "1f", 0, 0.5, 0.5], ["Te", "2m", 0.2974, 0, 0.3801], ["Te", "2n", 0.2231, 0.5, 0.8299]], "relaxed_in": "r²SCAN+rVV10", "starting_structure": "a calculated one from the Materials Project", "slab": {"atoms": 48, "thickness_A": 17.9, "surface_cell": {"a": 8.05, "b": 9.2, "gamma": 90.0}}}, "values": {"surface_energy_J_per_m2": 0.57, "work_function_eV": 5.23, "tensile_surface_stress_averaged_over_directions_N_per_m": 0.5, "outer_atoms_move_out_from_slab_middle_A": {"Au": -0.97}, "moment_within_spheres_of_topmost_atoms_μB": {"Cr": 3.1}, "their_moment_within_spheres_in_the_crystal_μB": {"Cr": 3.13}}, "ground_state": {"method": "r²SCAN+rVV10", "program": "dft", "energy_above_hull_meV_per_atom": 0, "magnetic_order": "antiferromagnetic"}, "notes_on_the_results": {"notes": ["Relaxing forms new Te–Te bonds of 2.80 Å in place of severed ones.", "It moves Au atoms by up to 1.6 Å, so the values are of a face that has rearranged, and may no longer end as it was cut.", "Another cut of this face gives 0.55 J/m².", "The remaining notes are on the crystal's structure and ground state.", "The ground state's bands, in r²SCAN+rVV10, touch or overlap only slightly, and that functional can close a real gap.", "Spin–orbit coupling takes the ground state's density of states at the Fermi level from 0.07 to 0.09 per eV per atom."]}, "run_times": {"this_property": ["The learned potential PET-OMat, first guess at the structure, which DFT may not use (12 atoms): 6 s on 4 vCPUs (AMD EPYC).", "The learned potential PET-OMat, screening and relaxations of candidate slabs, 3 runs (at most 96 atoms): from 69 s (1 face) to 5.2 min (13 faces) on 16 vCPUs (AMD EPYC), summing to 7.5 min.", "r²SCAN+rVV10 relaxation in a fixed cell, 4 runs (spin-polarised, cell with vacuum): from 92 s (24 atoms, 27 k-points, 6 steps) to 8.5 min (48 atoms, 20 k-points, 7 steps) on 16 vCPUs (AMD EPYC), summing to 16 min.", "r²SCAN+rVV10 single point, 7 runs (spin-polarised): from 61 s (12 atoms, 630 k-points) to 6.7 min (48 atoms, 42 k-points, cell with vacuum) on 16 vCPUs (AMD EPYC), summing to 18 min.", "Together these used 11 vCPU-hours.", "These runs were for 4 cuts of its faces together."]}}